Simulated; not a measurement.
{"what": "The passage of one Ga atom through monolayer h-BN with a four-atom hole (one B and its three neighbours).", "series": ["Metals through monolayer h-BN with a four-atom hole (one B and its three neighbours) (the metal changes)", "Ga through openings in monolayer h-BN (the opening changes)"], "method": "Plane-wave PAW DFT in our DFT code, with a smooth cutoff about 510 eV, Gaussian smearing of 0.01 eV, a dipole correction and a search for lower electronic states at each minimum and top. Structures, and every value that names no other method, are from r²SCAN+rVV10 on Γ alone, at its own lattice constant. The values of HSE06+rVV10, rev-vdW-DF2, RPBE are single points at those structures, and not their own minima or saddles. HSE06's rVV10 has our DFT code's own fitted damping. RPBE has no dispersion. The periodic cell is neutral, with one guest, and the sheet free-standing, with no substrate, metal film or field. Energies are static, with no zero-point or thermal terms, and with collinear spin and no spin–orbit coupling.", "search": "The learned potential PET-MAD-S 1.6 proposed the structures: it dropped the atom on up to ten spots of each face (or of one, where they're alike) and put it at 16 random places in the sheet, all within 3.1 Å of the defect's middle, and relaxed 2 ways through, of which 1 had its minima relaxed in DFT. The minima and tops given here were then relaxed in r²SCAN+rVV10, with every atom free and the cell fixed, the tops by a climbing elastic band. The atom was also dropped into the widest channel in r²SCAN+rVV10 itself. The path is the lowest over all those hops, which may be joined through copies by symmetry. Hops that looked far lower than the highest weren't climbed. No path was tried on which the atom stays behind in place of one of the sheet's, so a lower route may exist.", "lab_check": "The barriers are unchecked, as we found no measured one for a metal's passage through a known opening. Against related measurements, mostly on supported sheets or bulk crystals, r²SCAN+rVV10 missed two of our marks. Taking a top under the free atom's energy plus 0.3 eV as passable, it gave 4 of 5 reported outcomes (3 of them inferred with DFT's help), but not the only one that was blocked, Au at bilayer silica. For K on graphene it gave a binding 46% (0.46 eV) stronger, and a height just over 7% lower, than those on graphite, against marks of 25% and 7%. It met our marks on 6 bond lengths in graphene's holes (1.2% off on average; 4 are EXAFS fits of N-doped carbon powders) and on adatoms' sites and magnetism (5 of 6 right, but not Co's site).", "known_errors": "The search can miss a lower path or minimum. A second one, with other random starts and twice the effort, moved 5 of 58 random cases' barriers by over 0.1 eV: one down by 0.4 eV (53%), and four up by 8 to 14%. Another learned potential led DFT to a barrier over 0.1 eV lower in 2 of 27 (by 4 to 5%), and to such a deeper minimum in 1 of 28 (by 7% of its binding). Cells about twice as large moved 10 barriers by 0.05 eV on average (1.5% of their mean, but 45% of the smallest), and their binding energies by up to 7%, though the cases that depend most on the k-mesh weren't among them. In 4 cases VASP, on the same structures, differed by up to 0.02 eV in the barrier (at most 8%) and up to 0.13 eV in the binding energy (29% of that one).", "definitions": "A minimum counts if the guest has pulled none of the sheet's atoms from its place and lies within 3.9 Å of the defect's axis, or else only where no other was found. A landing is the lowest such one that an atom dropped from that side relaxed into, which can lie within the sheet, or at which the proposed paths stopped at over 0.5 Å from the middle on that side, if the way from there has the same top. A barrier is the path's top over that landing, so it leaves out the energy to get away again afterwards. The binding energy is the free atom's and the empty sheet's, less that of the deepest minimum that counts, which needn't lie on the path. A height is over the sheet's middle plane, as that lies about the atom. The solid metal is α-Ga.", "doubts": ["Some of these results are doubtful; see the notes after them."], "empty_sheet": {"cell": "B35N33", "unstrained_lattice_constant_A": 2.499, "faces_are_alike": true, "widest_straight_channel_radius_to_the_nuclei_A": 2.35, "buckling_A": 0.0, "cell_moment_muB": {"r²SCAN+rVV10": 0.0, "HSE06+rVV10": 0.0, "rev-vdW-DF2": 0.0, "RPBE": 0.0}, "highest_filled_and_lowest_empty_level_from_the_upper_vacuum_eV": {"r²SCAN+rVV10": [-6.24, -2.05], "HSE06+rVV10": [-6.78, -1.82]}, "about": "This is the lowest form that was found from starts near the plain cut. One whose atoms have hopped to other sites could be lower.", "largest_move_as_the_opening_relaxed_A": 0.27}, "free_atom_moment_muB": {"r²SCAN+rVV10": 1.0, "HSE06+rVV10": 1.0, "rev-vdW-DF2": 1.0, "RPBE": 1.0}, "energies": {"barrier_from_above_eV": {"r²SCAN+rVV10": 2.55, "HSE06+rVV10": 2.57, "rev-vdW-DF2": 2.69, "RPBE": 2.89}, "binding_energy_eV": {"r²SCAN+rVV10": 1.25, "HSE06+rVV10": 1.15, "rev-vdW-DF2": 1.16, "RPBE": 0.74}, "top_over_the_free_atom_eV": {"r²SCAN+rVV10": 1.3, "HSE06+rVV10": 1.42, "rev-vdW-DF2": 1.53, "RPBE": 2.15}, "deepest_minimum_over_the_solid_metal_eV": {"r²SCAN+rVV10": 1.78}, "top_over_the_solid_metal_eV": {"r²SCAN+rVV10": 4.33}, "deepest_minimum_over_an_adatom_on_the_perfect_sheet_eV": {"r²SCAN+rVV10": -0.93, "HSE06+rVV10": -0.84, "rev-vdW-DF2": -0.86, "RPBE": -0.81}, "top_over_an_adatom_on_the_perfect_sheet_eV": {"r²SCAN+rVV10": 1.62, "HSE06+rVV10": 1.73, "rev-vdW-DF2": 1.84, "RPBE": 2.07}}, "agreement": {"barrier_from_above": "The 4 functionals span 0.34 eV (13% of r²SCAN+rVV10's value), and agree on the sign.", "binding_energy": "The 4 functionals span 0.51 eV (41% of r²SCAN+rVV10's value), and agree on the sign.", "top_over_the_free_atom": "The 4 functionals span 0.85 eV (65% of r²SCAN+rVV10's value), and agree on the sign."}, "rates": {"about": "log₁₀ of the passages a second of an atom at the upper landing, by Arrhenius's law with an assumed, and not calculated, attempt frequency of 10¹³ per second. It leaves out getting away on the far side, and the atom's leaving by easier ways.", "at_100_C": {"r²SCAN+rVV10": -21.4, "HSE06+rVV10": -21.7, "rev-vdW-DF2": -23.3, "RPBE": -26.0, "spread_in_decades": 4.6}, "at_400_C": {"r²SCAN+rVV10": -6.1, "HSE06+rVV10": -6.2, "rev-vdW-DF2": -7.1, "RPBE": -8.6, "spread_in_decades": 2.5}}, "landing_from_above": {"height_A": 1.76, "nearest_neighbours_A": {"B": [2.49, 2.49], "N": [2.55]}, "guest_hirshfeld_moment_muB": 0.25, "guest_bader_charge_e": 0.41, "largest_move_of_a_sheet_atom_A": 0.05, "cell_moment_muB": {"r²SCAN+rVV10": 1.0, "HSE06+rVV10": 1.0, "rev-vdW-DF2": 1.0, "RPBE": 1.0}, "highest_filled_and_lowest_empty_level_from_the_upper_vacuum_eV": {"r²SCAN+rVV10": [-3.63, -2.73], "HSE06+rVV10": [-3.74, -2.57]}}, "top_of_the_path": {"height_A": -0.0, "nearest_neighbours_A": {"B": [2.33, 2.33, 2.44, 2.44, 2.47, 2.47]}, "guest_hirshfeld_moment_muB": 0.32, "guest_bader_charge_e": 0.28, "largest_move_of_a_sheet_atom_A": 0.09, "cell_moment_muB": {"r²SCAN+rVV10": 1.0, "HSE06+rVV10": 1.0, "rev-vdW-DF2": 1.0, "RPBE": 1.0}, "highest_filled_and_lowest_empty_level_from_the_upper_vacuum_eV": {"r²SCAN+rVV10": [-3.14, -2.56], "HSE06+rVV10": [-3.29, -2.4]}, "energy_of_bending_the_sheet_alone_eV": 0.26}, "path": {"about": "From above to below, in r²SCAN+rVV10. Energies count from the landing from above, and the images' include the smearing's entropy.", "steps": [{"minimum_eV": 0.0, "height_A": 1.76, "nearest_neighbours_A": {"B": [2.49, 2.49], "N": [2.55]}}, {"hop": "climbed", "top_eV": 2.55, "images_height_A": [1.76, 1.75, 1.69, 1.68, 1.69, 1.36, -0.0, -1.35, -1.74, -1.76], "images_eV": [0.0, 0.0, 0.03, 0.03, 0.03, 0.16, 2.55, 0.17, 0.0, 0.0], "images_cell_moment_muB": [1.0, 1.0, 1.0, 1.0, 1.0, 1.0, 1.0, 1.0, 1.0, 1.0]}, {"minimum_eV": 0.0, "height_A": -1.76, "nearest_neighbours_A": {"B": [2.49, 2.49], "N": [2.55]}}], "crosses_this_far_from_the_axis_A": 0.1}, "structures": {"about": "Cartesian positions in Å, from r²SCAN+rVV10, of the guest and of 24 of the sheet's atoms about its way.", "cell": [[14.996, 0.0, 0.0], [-7.498, 12.987, 0.0], [0.0, 0.0, 14.0]], "empty": ["B -1.00 2.13 0.00", "N -1.22 3.57 0.00", "B 2.49 -4.29 0.00", "B 1.34 -1.93 0.00", "N 2.48 -2.84 0.00", "B 2.34 -0.19 0.00", "N 3.70 -0.73 0.00", "B 1.00 2.13 0.00", "N 2.26 1.31 0.00", "B 0.00 4.34 0.00", "N 1.22 3.57 0.00", "B 3.76 -2.17 0.00", "B 4.96 -0.01 0.00", "B 3.61 2.09 0.00", "B 2.47 4.30 0.00", "N -3.70 -0.73 0.00", "B -3.76 -2.17 0.00", "N -2.48 -2.84 0.00", "B -2.34 -0.19 0.00", "B -3.61 2.09 0.00", "N -2.26 1.31 0.00", "B 0.00 -4.17 0.00", "B -1.34 -1.93 0.00", "N 0.00 -2.61 0.00"], "landing_from_above": ["Ga 0.69 0.39 1.74", "B -1.00 2.13 -0.01", "N -1.21 3.58 0.02", "B 2.49 -4.29 0.02", "B 1.34 -1.93 -0.02", "N 2.49 -2.84 0.02", "B 2.34 -0.21 -0.02", "N 3.71 -0.74 0.00", "B 0.99 2.13 -0.02", "N 2.26 1.30 -0.05", "B 0.00 4.35 0.02", "N 1.21 3.59 0.01", "B 3.76 -2.17 0.01", "B 4.96 -0.02 -0.01", "B 3.62 2.09 -0.02", "B 2.46 4.30 0.00", "N -3.70 -0.73 0.00", "B -3.76 -2.17 0.00", "N -2.48 -2.84 0.00", "B -2.35 -0.18 -0.01", "B -3.62 2.09 -0.01", "N -2.27 1.31 -0.01", "B 0.00 -4.18 -0.01", "B -1.33 -1.95 -0.01", "N 0.00 -2.62 -0.01"], "top_of_the_path": ["Ga 0.06 -0.03 0.00", "B -1.04 2.17 0.00", "N -1.22 3.60 0.00", "B 2.49 -4.30 0.00", "B 1.37 -1.96 0.00", "N 2.51 -2.86 0.00", "B 2.38 -0.21 0.00", "N 3.73 -0.75 0.00", "B 1.06 2.18 0.00", "N 2.31 1.34 0.00", "B 0.00 4.36 0.00", "N 1.23 3.61 0.00", "B 3.78 -2.18 0.00", "B 4.97 -0.01 0.00", "B 3.63 2.10 0.00", "B 2.49 4.32 0.00", "N -3.73 -0.74 0.00", "B -3.77 -2.18 0.00", "N -2.51 -2.87 0.00", "B -2.40 -0.18 0.00", "B -3.64 2.10 0.00", "N -2.31 1.33 0.00", "B 0.00 -4.19 0.00", "B -1.36 -2.01 0.00", "N -0.01 -2.67 0.00"]}, "notes_on_the_results": {"doubts": ["The top is a crossing of two electronic states, and not a smooth saddle. Other functionals would put that crossing elsewhere, so their single points there are probably too low."]}, "run_times": ["relaxation with r²SCAN+rVV10 in our DFT code (2 atoms): 4 s on 8 vCPUs (AMD EPYC).", "starting structures, relaxed by the learned potential PET-MAD-S 1.6 (68 atoms): 52 s on 4 vCPUs (AMD EPYC).", "r²SCAN+rVV10 relaxations in our DFT code, with searches for lower electronic states, 21 runs (68 to 69 atoms): 28 to 288 s each on 16 vCPUs (AMD EPYC, AMD EPYC 9755, Intel Xeon).", "a search for resting places and paths, by the learned potential PET-MAD-S 1.6 (69 atoms): 161 s on 8 vCPUs (Intel Xeon).", "r²SCAN+rVV10 climbing elastic band in our DFT code, with a search for lower electronic states at its top, 2 runs (69 atoms): 2,669 to 2,837 s each on 16 vCPUs (Intel Xeon).", "single points in our DFT code, with searches for lower electronic states, by r²SCAN+rVV10, rev-vdW-DF2, RPBE, 4 runs (1 to 69 atoms): 40 to 524 s each on 16 vCPUs (AMD EPYC, Intel Xeon).", "HSE06+rVV10 single point in our DFT code, started from r²SCAN+rVV10's, with searches for lower electronic states, 2 runs (69 atoms): 23 to 39 s each on one H100.", "single points in our DFT code, with searches for lower electronic states, by r²SCAN+rVV10 (68 atoms): 86 s on 16 vCPUs (Intel Xeon).", "HSE06+rVV10 single point in our DFT code, started from r²SCAN+rVV10's, with searches for lower electronic states, 2 runs (1 to 68 atoms): 24 to 30 s each on one H200.", "r²SCAN+rVV10 relaxation of the solid metal in our DFT code (4 atoms): 29 s on 8 vCPUs (Intel Xeon)."]}